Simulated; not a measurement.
{"formula": "C2H2AgClN2S2", "space_group": "P2_12_12_1", "property": "relaxed structure and formation energy", "method": {"name": "r²SCAN+rVV10", "program": "dft", "known_error": "On molecular and organic crystals with hydrogen in our tests, none with a Hubbard U, it put 14 formation energies 0.1 eV per atom below their measured enthalpies, and made volumes 5% too small, on average. Its competing phases and elements may have used any of our builds. Put on one zero, their energies agreed within 0.13 meV per atom in nine of ten, but about one magnetic run in fifty ended in another state."}, "notes": ["The hull is built from a list of measured and predicted phases of these elements, in the same method. Most of those were relaxed by a learned potential and then loosely by DFT, which in a few left the potential's cell as it was.", "In our tests the cohesive energies of 22 transition metals missed by 0.4 eV per atom on average, and a compound carries its elements' errors in proportion.", "The formation energy leaves out zero-point energy, which matters with so much hydrogen, and in our tests those of compounds rich in N–H bonds lay 0.06 to 0.19 eV per atom below their measured enthalpies.", "An organic compound can lie far above the hull and still keep, since its bonds change only over high barriers.", "The groups are judged by their atoms' distances, and leave out bonds to metals.", "A label such as C1 counts that element's sites, in the structure's order.", "The formation energy is relative to fcc Ag, graphite, N₂ molecules, H₂ molecules, orthorhombic S₈ and Cl₂ molecules.", "Our list of phases has no other structure of this formula, so none was compared.", "r²SCAN+rVV10 puts Cu's and Ag's filled d levels too high, so such a compound's gap is typically 0.6 to 1.1 eV too narrow, and can close."], "values": {"formation_energy_eV_per_atom": -0.063, "energy_above_hull_meV_per_atom": 237, "cohesive_energy_eV_per_atom": 4.09, "band_gap_eV": 2.63, "gap_is_direct": false, "least_direct_gap_eV": 2.87, "density_g_per_cm3": 2.9, "volume_Å3_per_atom": 14.99, "magnetic_order": "none", "covalent_groups_of_non_metals_per_formula_unit": {"C2H2N2S2": 1}, "dimensions_of_bonding": 2, "is_polar": false, "nearest_neighbours_Å": {"N–H": 1.03, "C–H": 1.08, "C–N": 1.29, "C–S": 1.69, "H–Cl": 2.19, "Ag–S": 2.51}, "neighbours": {"Ag": "2 S at 2.51 Å and 2 Cl at 2.59 and 2.65 Å [AgS₂Cl₂ tetrahedron, angles 94 to 123°]", "C1": "1 H at 1.08 Å, 1 N at 1.29 Å and 1 S at 1.73 Å (N–C–S 115°)", "C2": "1 N at 1.34 Å and 2 S at 1.69 and 1.73 Å", "N1": "1 C at 1.29 Å and 1 N at 1.35 Å (C–N–N 110°)", "N2": "1 H at 1.03 Å, 1 C at 1.34 Å and 1 N at 1.35 Å (C–N–N 118°)", "H1": "1 C at 1.08 Å", "H2": "1 N at 1.03 Å, facing 1 Cl at 2.19 Å (N–H···Cl 160°)", "S1": "1 C at 1.69 Å and 2 Ag at 2.51 Å", "S2": "2 C at 1.73 Å (89° apart)", "Cl": "1 H at 2.19 Å (bonded to another atom) and 2 Ag at 2.59 and 2.65 Å (Ag–Cl–Ag 94°)"}, "shortest_distances_of_other_pairs_Å": {"Ag–Ag": 3.85}, "lowest_mixture_of_other_formulas": [{"formula": "NH4Cl", "space_group": "P-43m", "share_of_atoms": 0.3, "formation_energy_eV_per_atom": -0.706, "structure_is_from": "the Materials Project"}, {"formula": "C", "share_of_atoms": 0.2}, {"formula": "N2", "space_group": "P4_2/mnm", "share_of_atoms": 0.15, "formation_energy_eV_per_atom": -0.047, "structure_is_from": "the Materials Project"}, {"formula": "AgS2", "space_group": "Pa-3", "share_of_atoms": 0.15, "formation_energy_eV_per_atom": -0.093, "structure_is_by_analogy": true}, {"formula": "AgCl", "space_group": "Fm-3m", "share_of_atoms": 0.1, "formation_energy_eV_per_atom": -0.673, "structure_is_from": "the Materials Project"}, {"formula": "S", "share_of_atoms": 0.1}], "energy_above_that_mixture_meV_per_atom": 237}, "measured": ["Measured at 294 K: a = 4.032 Å, b = 8.473 Å and c = 18.368 Å (Wang et al., Acta Crystallographica E, 2009; COD 2221618). The relaxed volume is 4.4% smaller. In the measured cell, the relaxed fractional coordinates put every atom but H within 0.10 Å of its measured place, and every H within 0.21 Å. A measured place of H is often rough, above all where it was found with X-rays, which hardly see H and put it too near the atom that it is bonded to.", "Measured: volume 15.69 Å³/atom (294 K, diffraction)."], "structure": {"cell": {"a": 3.854, "b": 8.415, "c": 18.493}, "sites": [["Ag", "4a", 0.035, 0.0306, 0.1881], ["C", "4a", 0.0315, 0.0264, 0.9415], ["C", "4a", 0.2266, 0.3537, 0.6482], ["N", "4a", 0.0465, 0.8799, 0.962], ["N", "4a", 0.099, 0.2855, 0.5887], ["H", "4a", 0.1313, 0.1227, 0.974], ["H", "4a", 0.0963, 0.1645, 0.58], ["S", "4a", 0.0775, 0.74, 0.2181], ["S", "4a", 0.1583, 0.5565, 0.6422], ["Cl", "4a", 0.0245, 0.4129, 0.9048]], "relaxed_in": "r²SCAN+rVV10", "before_relaxation": {"source": "a measured one from the Crystallography Open Database", "space_group": "P2_12_12_1", "cell": {"a": 4.032, "b": 8.473, "c": 18.368}, "sites": [["Ag", "4a", 0.023, 0.036, 0.1841], ["C", "4a", 0.0277, 0.0228, 0.9399], ["C", "4a", 0.2324, 0.3512, 0.6482], ["N", "4a", 0.042, 0.88, 0.9613], ["N", "4a", 0.1067, 0.2855, 0.5889], ["H", "4a", 0.1137, 0.1056, 0.9673], ["H", "4a", 0.1188, 0.1852, 0.5823], ["S", "4a", 0.0677, 0.742, 0.217], ["S", "4a", 0.1628, 0.552, 0.6433], ["Cl", "4a", 0.013, 0.4129, 0.9039]]}}, "notes_on_the_results": {"notes": ["DFT reaches this structure both by itself and after a learned potential has taken the relaxation's first steps. No distortion of lower symmetry was looked for, except any that an order of spins or orbitals brings, so the crystal may be unstable against one.", "Through its 2 S and 2 Cl, Ag shares corners with 4 Ag (Ag–Cl/S–Ag 94 to 145°). That count leaves out C and N.", "The strongest bonds, judged by their lengths, form layers, and the shortest contact between those is N–H at 2.61 Å. Between atoms other than H it is N–N at 3.05 Å.", "The relaxed crystal is itself among the listed phases, and the Materials Project or the COD lists a sample in its space group.", "No moments survive from a start with parallel spins.", "The band gap is indirect, from the zone-boundary point k = (0, 0, 0.5) to the zone-boundary point k = (0.5, 0, 0). The least direct gap lies at a point near k = (0.17, 0, 0). Here k is in the reciprocal axes of the conventional cell."]}, "run_times": {"relaxation_and_ground_state": ["The learned potential PET-MAD, first guess at the structure, which DFT may not use (40 atoms): 13 s on 4 vCPUs (Intel Xeon).", "r²SCAN+rVV10 single point, 2 runs (40 atoms, 16 k-points, spin-polarised): 20 s each on 16 vCPUs (AMD EPYC).", "r²SCAN+rVV10 relaxation, 4 runs (40 atoms): from 21 s (12 k-points, 6 steps) to 38 s (12 k-points, 10 steps) on 16 vCPUs (AMD EPYC), summing to 2.1 min.", "r²SCAN+rVV10 single point with band energies, 2 runs (40 atoms, 16 k-points): 20 s (bands at 30 k-points) and 22 s (bands at 16 k-points) on 16 vCPUs (AMD EPYC).", "Together these used 57 vCPU-minutes."]}}